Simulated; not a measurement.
{"formula": "GaAlP2", "space_group": "P-4m2", "property": "point defect", "of": {"defect": "Si on Al's site"}, "method": {"name": "r²SCAN supercell at one k-point, searched from several starting structures in PBEsol, corrected for its size, and set against HSE06's band edges", "program": "VASP 6.6.1, with our DFT code for the band edges and the permittivity, and pydefect 0.10.1 for the correction", "known_error": "Twenty donors' levels were 0.15 eV from measured ones on average, but the seven deeper than 0.1 eV were 0.4 off and the worst 1.4; formation energies were 0.5 eV off for Schottky and Frenkel pairs, nearly all in halides, and a like calculation of neutral oxygen vacancies was 0.8 eV off."}, "notes": ["Charges from +1 to −3 were calculated, in a supercell of 48 atoms whose images lie 10.2 Å apart. There, at one mean-value k-point, away from Γ, VASP relaxed 16 defect structures with PBEsol, and then, with r²SCAN, the best at each charge that the defect held. A relaxation stops, often at its first step in the second functional, once it is predicted to gain under 4 meV more in the first or 8 meV in the second, and that gain is counted. One that runs out of steps may have up to 50 meV left. The size correction (after Kumagai and Oba) uses a static permittivity of 10.4 to 10.5 by axis.", "Only the nearest neighbours are listed, so longer bonds may be left out.", "The remaining notes are on the crystal's structure and ground state.", "The gap in r²SCAN is typically 20 to 30% too narrow, by our tests."], "caution": "Some of these results are doubtful; see the notes after them.", "values": {"host_band_gap_eV": 2.29, "stable_charges": [1, 0], "transition_levels": [{"charges": "+1/0", "above_valence_band_eV": 2.22, "below_conduction_band_eV": 0.06, "kind": "shallow donor"}], "formation_energy_with_fermi_level_at_valence_band_top_eV": {"+1": -1.13, "0": 1.09, "-1": 3.87}, "formation_energy_with_fermi_level_in_mid_gap_eV": 0.01, "growth_for_these_energies": {"favours_the_defect": "most", "chemical_potentials_from_elements_at_0_K_eV": {"Si": 0.0, "Al": -1.13}, "in_equilibrium_with": ["solid GaP from the Materials Project", "solid SiP from the Materials Project"]}}, "structure": {"cell": {"a": 3.867, "c": 5.464}, "sites": [["Ga", "1a", 0, 0, 0], ["Al", "1c", 0.5, 0.5, 0.5], ["P", "2g", 0, 0.5, 0.2501]], "relaxed_in": "r²SCAN", "starting_structure": "a calculated one from the Materials Project"}, "ground_state": {"method": "r²SCAN", "program": "our DFT code", "energy_above_hull_meV_per_atom": 4, "magnetic_order": "none"}, "notes_on_the_results": {"notes": ["Aligned by the mean electrostatic potential, HSE06's valence-band top lies 0.29 eV below r²SCAN's, and its conduction-band bottom 0.11 eV above r²SCAN's, whose gap is 1.89 eV with the supercell's settings. Unless it is said below, a deep level stays put while those edges move, so its depth changes by that edge's shift.", "The level (+1/0) is shallow: no deeper state of its electron was found by a search that began in PBEsol, and a hydrogen-like model with a calculated band mass of 0.53 free-electron masses binds it by roughly 0.065 eV. No negative state was found to be stable in the gap (though the crossing (+1/−1) lies only 0.21 eV inside the conduction band).", "At a charge of +1, it has 4 P at 2.29 Å, where Al had 4 P at 2.37 Å.", "At a charge of −1 it or the atoms near it can rearrange, but the best such structure that was found misses being stable by 0.49 eV where it comes nearest: it has 3 P at 2.28 Å, where Al had 4 P at 2.37 Å (of which 1 P is now 3.44 Å away), and lies 1.2 Å off the site.", "These energies put the crystal 4 meV per atom above its competing phases of other formulas, which is within the functional's error, so it is taken as level with them, which narrows the chemical potentials' range or fixes them.", "With the Fermi level at the valence-band top, the formation energy is 6.97 eV at a charge of −2 and 10.25 eV at −3. By these runs those charges are never stable, and in a larger cell the defect may not keep them.", "With the Fermi level less than 1.13 eV above the valence-band top its energy is below zero, so it would form until it had pushed the Fermi level back.", "Another form of this crystal is 1 meV per atom lower, so this one may be unstable to a distortion that this supercell can't hold."]}, "run_times": {"this_property": ["Our DFT code, r²SCAN single point (4 atoms, 108 k-points): 3 s on 4 vCPUs (AMD EPYC 9R45).", "Our DFT code, HSE06 single point with band energies (4 atoms, 108 k-points, bands at 1 k-point): 12 s on 16 vCPUs (Intel Xeon).", "Our DFT code, r²SCAN single point with band energies (4 atoms, 216 k-points, bands at 4 k-points): 5 s on 4 vCPUs (Intel Xeon 6975P-C).", "Our DFT code, r²SCAN DFPT Γ-point phonons, permittivity and Born charges with their ground state (4 atoms, 245 k-points, 700-point k-mesh for the density and further k-points of its own for the field's response): 22 s on 4 vCPUs (Intel Xeon 6975P-C).", "pydefect, finite-size charge corrections, 17 runs: 2 to 4 s each on 4 vCPUs (AMD EPYC), summing to 45 s.", "Its runs, timed or not, include those on the perfect crystal, and any on an element, but not those behind its hull of competing phases."]}}